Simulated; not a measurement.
{"material": "amorphous Al₆₇Sc₃₃ oxide", "nominal_atomic_percent": {"Al": 26.8, "O": 60.0, "Sc": 13.2}, "how_its_cells_were_made": "The learned potential PET-MAD-S 1.6 cooled 6 melts of about 100 atoms (starting temperature 3200 to 3800 K) at 71 to 83 K/ps, with its pressure corrected to DFT's, to 45% of their starting temperature, and then to 300 K in a few ps. VASP, in r²SCAN+rVV10 without spin, then relaxed each glass's atoms and volume at 0 K. Springs kept the hot anions from pairing. So fast a quench leaves more disorder than a real glass has, and the composition may really crystallise or unmix.", "cell": "Number 1 of 6. One cell's values scatter about the glass's.", "atoms_in_the_cell": {"Al": 27, "O": 60, "Sc": 13}, "structure": {"method": "A learned potential's quench, last relaxed in r²SCAN+rVV10 by our DFT code.", "cubic_cell_side_angstrom": 10.415, "positions_angstrom": {"Al": [[1.65, 5.11, 8.61], [3.45, 2.71, 10.09], [6.23, 2.95, 1.43], [3.98, 6.35, 6.89], [1.03, 6.02, 3.56], [8.26, 8.4, 6.84], [0.28, 2.86, 6.85], [10.14, 3.48, 3.64], [7.24, 3.12, 4.18], [5.72, 7.65, 1.65], [2.99, 1.61, 7.63], [9.91, 5.77, 6.32], [7.98, 8.22, 9.51], [4.46, 1.93, 4.14], [1.02, 8.9, 4.94], [4.38, 8.83, 4.46], [10.31, 0.27, 2.84], [2.57, 3.47, 2.51], [9.38, 0.93, 5.55], [0.3, 7.59, 9.02], [2.71, 4.15, 5.55], [7.63, 10.26, 1.27], [2.64, 8.64, 2.45], [9.22, 4.05, 8.81], [2.33, 9.0, 7.73], [6.64, 0.57, 5.91], [5.16, 3.31, 6.76]], "O": [[4.43, 0.32, 3.49], [2.86, 2.13, 1.35], [6.45, 6.5, 2.91], [5.76, 2.8, 3.14], [4.46, 4.44, 5.61], [5.28, 1.88, 5.68], [6.11, 9.45, 1.61], [8.45, 6.82, 6.0], [1.14, 8.59, 6.59], [8.94, 9.69, 2.26], [9.31, 8.64, 8.25], [9.17, 4.24, 6.96], [6.72, 3.35, 7.49], [2.62, 9.04, 4.23], [5.62, 9.55, 5.53], [10.21, 5.18, 4.69], [2.1, 2.7, 6.55], [7.85, 9.94, 9.98], [10.22, 2.57, 5.14], [2.44, 1.48, 9.29], [4.36, 2.62, 8.18], [2.97, 4.37, 9.83], [3.38, 10.35, 7.31], [5.15, 2.12, 0.24], [2.58, 5.26, 7.09], [2.98, 2.86, 4.11], [4.55, 7.21, 5.42], [5.34, 5.62, 7.78], [3.75, 4.76, 2.2], [7.76, 1.62, 4.94], [2.48, 5.58, 4.47], [7.45, 1.62, 1.35], [6.33, 0.48, 7.72], [10.25, 1.97, 2.58], [8.22, 9.96, 6.07], [10.08, 1.22, 7.19], [3.32, 9.54, 1.01], [9.51, 7.52, 10.41], [1.3, 9.18, 9.19], [0.06, 10.35, 4.55], [6.65, 4.41, 0.61], [0.24, 7.64, 4.01], [8.43, 3.83, 3.07], [10.27, 0.85, 0.12], [9.29, 6.3, 2.36], [1.1, 9.66, 2.07], [4.6, 6.84, 0.45], [6.89, 8.06, 7.98], [1.75, 7.08, 2.1], [7.0, 7.27, 0.28], [4.33, 7.9, 2.88], [0.21, 6.27, 7.8], [7.93, 5.44, 8.95], [6.98, 4.64, 5.04], [3.68, 7.84, 7.86], [8.5, 2.35, 9.21], [9.63, 4.27, 0.16], [0.57, 3.67, 8.44], [1.01, 4.32, 2.66], [1.58, 6.51, 9.73]], "Sc": [[5.85, 5.8, 9.72], [8.1, 5.94, 3.92], [2.88, 5.96, 0.74], [6.5, 2.0, 8.91], [7.23, 5.25, 7.02], [9.42, 0.35, 8.85], [4.57, 5.8, 3.87], [5.21, 9.16, 7.45], [4.61, 0.42, 1.56], [8.4, 5.7, 0.7], [10.17, 8.0, 1.93], [9.31, 2.47, 0.85], [1.73, 0.17, 0.21]]}}, "density": {"method": "The volume that VASP's r²SCAN+rVV10 gave after the learned potential's quench.", "known_error": "It was 4% from the measured density (root mean square) in 45 oxide glasses and dense films.", "g_per_cm3": 3.34}, "thermal_conductivity": {"method": "Calculated by the harmonic theory of Allen and Feldman, in r²SCAN+rVV10 without spin, by our plane-wave PAW DFT code. That relaxed the cell's atoms again at its volume, to 0.003 eV/Å, and found its force constants by perturbation theory, at 500 eV and Γ. They were interpolated to 4×4×4 wavevectors, with the long-ranged forces of the Born charges. A mode's diffusivity sums its couplings to the others by the heat flux, and we gave that sum's delta function a Gaussian's standard deviation of 1.4 meV, which is four spacings of the lower half of the modes. The modes have Bose–Einstein statistics, and the structure is frozen at every temperature. Anharmonicity, the long free paths of sound waves, any electrons' heat and a film's interfaces are left out.", "known_error": "It usually reads low, and it failed its check on films. For about 55 bulk oxide glasses at room temperature, it gave a median 0.8 of the measured value, and 0.65 to 1.1 for eight in ten. About a quarter of those were measured as diffusivities, which we multiplied by our own heat capacities. For 19 oxide and nitride films the median was 0.8 too, but that range was 0.5 to 1.6, and it predicted the changes between one laboratory's films no better than assuming none. In–Zn and In–Ga–Zn oxides read 0.45 to 0.75, and no oxide of Hf or Zr could be checked. Other temperatures are nearly unchecked, and the cold values can be much lower still, as Si₃N₄'s was at 100 K.", "at_300_k_w_per_m_k": 1.36, "along_x_y_and_z_at_300_k_w_per_m_k": [1.34, 1.41, 1.33], "by_temperature_w_per_m_k": {"100 K": 0.542, "150 K": 0.843, "200 K": 1.07, "250 K": 1.24, "300 K": 1.36, "400 K": 1.52, "500 K": 1.6, "600 K": 1.66}}, "dielectric_response": {"method": "Perturbation theory in r²SCAN+rVV10 by our DFT code, on a shifted 2×2×2 mesh, with the ions' part from the harmonic modes at Γ. One soft mode can dominate that part in a cell.", "known_error": "These weren't themselves checked against measurements. In 356 oxide cells both constants were a median 2% above those of a method in VASP, whose static constant erred by about 25% against measured oxides. That one was 1.6 to 1.8 times too high for five of nine films with much La or Zr, and only 0.4 to 0.6 of the four highest measured constants, those of Nb₂O₅, SrTa₂O₆, LaLuO₃ and a bismuth borate.", "electronic_dielectric_constant": 3.27, "static_dielectric_constant": 12.1, "mean_born_charges_e": {"Al": 2.81, "O": -2.03, "Sc": 3.54}}, "run_times": ["r²SCAN+rVV10 relaxation, perturbation theory with a field and Allen–Feldman sums in our DFT code (100 atoms): 347 s on 16 vCPUs (AMD EPYC)."]}